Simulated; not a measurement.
{"formula": "CaW3O9", "space_group": "P2_1/m", "property": "plasma frequency and Fermi velocity", "method": {"name": "r²SCAN+U (U = 3 eV on W)", "program": "The DFT code and BoltzTraP2 26.3.1", "known_error": "In our tests on 28 metals, its plasma frequencies missed the measured ones by 13% in the median and were mostly too high, most of all in the magnets Fe and FeSn, at 1.7 and 2.6 times the measured."}, "notes": ["BoltzTraP2 interpolated the bands from 10075 irreducible k-points. The sums over the Fermi surface are at 300 K, without spin–orbit coupling. The plasma frequency is Drude's, unscreened. All electrons are taken to have one mean free path λ, which isn't calculated. Correlations that make electrons heavier are left out.", "These figures depend on the U, and this method can leave a real Mott insulator metallic.", "These are the figures of the magnetic order that is given, and can change much with that order.", "The remaining notes are on the crystal's structure and ground state.", "The magnetic orders were compared without spin–orbit coupling, which is strong on W, and can change which is lowest.", "r²SCAN+U can choose the wrong magnetic order, or give one to a crystal that really has none.", "A U can give moments to a compound with one d electron that really has none, as it does the metal SrVO₃, and VO₂, whose ions really pair."], "caution": "The crystal's structure or ground state is in some doubt; see the notes after the results.", "structure": {"cell": {"a": 5.351, "b": 7.45, "c": 8.174, "beta": 92.57}, "sites": [["Ca", "2e", 0.0354, 0.25, 0.4409], ["W", "2a", 0, 0, 0], ["W", "4f", 0.4689, 0.0025, 0.6939], ["O", "2e", 0.0715, 0.25, 0.9846], ["O", "2e", 0.3695, 0.25, 0.6707], ["O", "2e", 0.4389, 0.25, 0.3112], ["O", "4f", 0.1661, 0.5542, 0.7856], ["O", "4f", 0.2742, 0.5378, 0.4727], ["O", "4f", 0.3173, 0.5419, 0.134]], "relaxed_in": "r²SCAN+U (U = 3 eV on W)", "starting_structure": "a calculated one from the Alexandria database"}, "values": {"plasma_frequency_eV": 2.3, "rms_fermi_velocity_1e5_m_per_s": 4.92, "resistivity_times_mean_free_path_1e-16_ohm_m2": 51.6, "lowest_plasma_frequency_eV": 0.62, "highest_plasma_frequency_eV": 3.7, "resistivity_times_mean_free_path_along_best_axis_1e-16_ohm_m2": 23.4, "resistivity_times_mean_free_path_along_worst_axis_1e-16_ohm_m2": 298, "spin_polarisation_of_current_percent": 100}, "ground_state": {"method": "r²SCAN+U", "program": "dft", "energy_above_hull_meV_per_atom": 19, "magnetic_order": "ferromagnetic"}, "notes_on_the_results": {"notes": ["The plasma frequency is 3.70 eV along b, 1.32 at 4° from the normal to the ab plane and 0.62 at 4° from a, with a root mean square of 2.30.", "The resistivity times λ is 23.4 × 10⁻¹⁶ Ω m² along b, 82.2 at 3° from the normal to the ab plane and 298 at 3° from a, with a harmonic mean of 51.6.", "The mean plasma frequency is 2.30 eV for the majority spin and 0.05 eV for the minority spin, which add in squares. In these sums the two spins have 0.10 and 0.00 states per eV and atom. With one relaxation time, the current's spin polarisation is 100%, in favour of the majority spin.", "The remaining notes are on the crystal's structure and ground state.", "The crystal comes out as a metal with its U, which suits insulators: a U favours moments, and an order of charges or orbitals that would open a gap can be missed."]}, "run_times": {"this_property": ["r²SCAN+U single point with band energies, 36 runs (26 atoms, 280 k-points, spin-polarised): from 37 s (bands at 78 k-points) to 2.2 min (bands at 560 k-points) on 16 vCPUs, summing to 53 min.", "BoltzTraP2, band interpolation and Boltzmann transport, 4 runs (26 atoms): from 4 s (7 bands, 78 irreducible k-points) to 9 s (8 bands, 1,330 irreducible k-points) on 4 vCPUs (Intel Xeon), summing to 21 s.", "BoltzTraP2, band interpolation and Boltzmann transport, 2 runs (26 atoms, 8 bands): 38 s (3,609 irreducible k-points) and 4.7 min (10,075 irreducible k-points) on 32 vCPUs (AMD EPYC).", "Together these used 17 vCPU-hours."]}}